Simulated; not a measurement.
{"step": "N2O* → N2* + O*", "covered_by": "(EtCp)*, 4 in the cell, or 2.3 a nm²", "abbreviations": {"EtCp": "ethylcyclopentadienyl, C7H9"}, "face": "Mo(110)", "about": "Part of a network of reactions for the thermal atomic layer deposition of Mo on itself. The slab was cut from the crystal at rev-vdW-DF2's lattice (a = 3.149 Å), and is 6.7 Å thick, with its lowest 50% of atoms held. In rev-vdW-DF2's tests of this slab with Cl, CO and an adatom, a finer k-mesh than the energies' moved an energy of adsorption by up to 0.03 eV (1.5%), a wider cell (where the site was the same) by 0.02 eV (0.8%), and more held layers by 0.02 eV (0.9%), where the percentages are of those energies' mean size. ", "method": "Plane-wave PAW DFT in our DFT code. rev-vdW-DF2 made the structures and vibrations, from starts that learned potentials proposed, and r²SCAN+rVV10, optB88-vdW and RPBE are single points on those structures. optB88-vdW is close kin to rev-vdW-DF2, so their agreement shows little. RPBE has no dispersion, so it binds large fragments too weakly, to the slab and to each other. A star marks what is adsorbed. Energies are electronic, with no zero-point energy unless they say so. PET-MAD ran with D3 dispersion. The slab is Mo100, with its lowest 50 atoms held, in a cell of 1.75 nm² by 25 Å, with a dipole correction. Its k-mesh is 2×2 shifted for structures and 3×3 for energies, which are extrapolated from a Gaussian smearing of 0.2 eV. Each energy had a search for lower electronic states. rev-vdW-DF2's also tested for a magnet, and the other methods have spin only where it found one. In a bond or a structure the slab's atoms are marked (s) and the layer's (l), and z is from the slab's highest atom under the layer alone. Atoms count as bonded within 1.22 times the sum of their covalent radii plus 0.1 Å, and hollows of different stacking aren't told apart. Wavenumbers are with the slab held still, so by the reduced mass the stretch of a bond to one of its atoms is too low, by up to about half where that atom is much the lighter. The layer is held still too, so the stretch of a heavy atom's bond to one of its light atoms can be several times too low. The layer's copies are spectators, and whatever the equation names is added to them. Every structure has that same count, which stay whole on the slab but are arranged anew, and its energy is taken against the layer alone, as its own search arranged it, which needn't be the lowest way. What is added can squeeze the spectators into the rest of a small cell, which can cost more than on a wide face at this coverage. Only a metal atom that is added, bare or in a complex, may bond to spectators, and not if one of its ligands is their like. Any other bond to one counts as another species, and so as another step. Whether such a layer would form, or last at a process's temperature, isn't tested here. Each reactant and product is at its lowest found, in a cell of its own with the whole layer. But N2O* was sought by landing the free molecule, so a lower form may lie behind a barrier. A path may pass through such a form, and the values still count from the given one.", "the_layer_alone_in_rev-vdW-DF2": {"copies_by_their_bonds": {"C to 1 Mo; C to 2 Mo (×4)": 3, "C to 1 Mo (×2); C to 2 Mo; C to 3 Mo (×2)": 1}}, "search": "The learned potential PET-MAD began 18 scans and 40 guesses with the bonds half made, tried tops in 112 further arrangements of the spectators, and refined the lowest. DFT tried 3 of its lowest paths, and a lower one may exist. Moves between sites, of the spectators too, are taken to be faster than the step.", "known_errors": ["Against 15 barriers of small molecules on Ru, Rh, Ir and NiAl, derived from measurements (three are those of functionals that match molecular beams, one of them RPBE), the mean absolute error was 0.41 eV (46% of the mean size) in rev-vdW-DF2, 0.50 (55%) in r²SCAN+rVV10, 0.35 (39%) in optB88-vdW and 0.16 (18%) in RPBE. On average rev-vdW-DF2 put the 7 from the gas 0.56 eV (77%) too low, the 5 splittings on the surface 0.29 eV (31%) too low and the 3 recombinations 0.28 eV (22%) too high. In rev-vdW-DF2, 29 differences between them of over 0.2 eV (0.87 on average) were 58% off, and 86% had the right sign. So rev-vdW-DF2 missed our pass mark (0.2 eV and 25%, with differences under 50% off and 85% right in sign). RPBE met it. Trends between faces are barely tested. No measured case had a halogen, a precursor or a large ligand, or was on Mo or a silicide.", "That check is of clean faces. Among spectators only two values were checked, water's binding among O on Ru and CO's barrier to burning among O on Rh (with 0.44 of a layer, against the measured 0.5), and the mean absolute error was 0.18 eV (20% of the mean size) in rev-vdW-DF2, 0.33 (37%) in r²SCAN+rVV10, 0.18 (21%) in optB88-vdW and 0.27 (30%) in RPBE. These are too few for a pass.", "A lower arrangement may exist. A fragment that is no step's reactant has seldom had such a start.", "Of 161 random states and tops on covered faces, a search twice as long from another seed found one lower by over 0.1 eV for 29 (18%), by 1.12 eV at most, and only a higher one for 25. It found one for 1 of the 2 that had none.", "In 14 random cases with no spin in the narrower cells, VASP's r²SCAN+rVV10 gave the saddles' heights over their two ends within 0.008 eV of this program's on average (1.0% of their mean size), and 0.04 eV at worst."], "outcome": "The top is a saddle that was converged on DFT's forces, with a negative curvature along its mode. DFT relaxations from its two sides gave the structures before and after it. Those could stop at 0.05 eV/Å, so either may be a shelf and no true minimum.", "top_above_the_reactants_eV": {"covered": {"rev-vdW-DF2": 0.06, "r²SCAN+rVV10": 0.09, "optB88-vdW": 0.03, "RPBE": 0.06, "range": "0.06 eV, of values near zero (0.06 eV without RPBE)"}}, "top_above_the_free_molecule_eV": {"covered": {"rev-vdW-DF2": -3.12, "r²SCAN+rVV10": -3.36, "optB88-vdW": -3.24, "RPBE": -1.64, "range": "1.72 eV, 61% of their mean size (0.24 eV without RPBE)", "signs": "agree"}}, "top_above_the_products_eV": {"covered": {"rev-vdW-DF2": 2.8, "r²SCAN+rVV10": 3.13, "optB88-vdW": 2.65, "RPBE": 2.49, "range": "0.64 eV, 23% of their mean size (0.48 eV without RPBE)"}}, "reaction_energy_eV": {"covered": {"rev-vdW-DF2": -2.74, "r²SCAN+rVV10": -3.04, "optB88-vdW": -2.62, "RPBE": -2.44, "range": "0.60 eV, 22% of their mean size (0.42 eV without RPBE)", "signs": "agree"}}, "entrance": "PET-MAD pressed the molecule through the layer onto the slab and lifted it off in several ways, and DFT relaxed only the highest point of the lowest one or two, with the height of its centre held and springs that keep its bonds from stretching far, which can raise it. A point whose layer then moved by over 0.8 Å is passed over, so the easiest way in may be lower. It lay 6.6 Å from the slab, and at -0.07 eV against the free molecule in rev-vdW-DF2. So no clear barrier over the gas was seen, but the potential may hide one further in. The layer moved by up to 0.3 Å in that relaxation, so a point further in may lie higher.", "rates": {"about": "By transition-state theory, at kT/h over the highest in free energy of the top and the two sides, with no tunnelling, diffusion or count of equivalent paths. Where two fragments meet, a constant is per site, and is to be multiplied by both coverages. The adsorbate's atoms vibrate harmonically on a rigid slab, with imaginary modes and those under 50 cm⁻¹ raised to that, which understates the entropy of what is loosely bound. They leave out the layer's own vibrations and the entropy of its arrangements.", "°C": [200, 300, 400], "forward": {"rev-vdW-DF2_zero_point_change_to_the_top_eV": -0.03, "rev-vdW-DF2_prefactor_over_the_top_at_300_°C_per_s": "9.6e+12", "log10_rate_constant_per_s": {"rev-vdW-DF2": [12.7, 12.8, 12.8], "r²SCAN+rVV10": [12.3, 12.5, 12.6], "optB88-vdW": [13.0, 13.0, 13.0], "RPBE": [12.7, 12.8, 12.8], "range": [0.7, 0.5, 0.4], "range_without_RPBE": [0.7, 0.5, 0.4]}}, "backward": {"rev-vdW-DF2_zero_point_change_to_the_top_eV": 0.0, "rev-vdW-DF2_prefactor_over_the_top_at_300_°C_per_s": "6.5e+12", "log10_rate_constant_per_s": {"rev-vdW-DF2": [-17.0, -11.8, -8.1], "r²SCAN+rVV10": [-20.5, -14.7, -10.6], "optB88-vdW": [-15.4, -10.5, -7.0], "RPBE": [-13.7, -9.1, -5.8], "range": [6.8, 5.6, 4.8], "range_without_RPBE": [5.1, 4.2, 3.6]}}, "from_the_gas": {"about": "Of an ideal gas that is trapped at every collision, and then either leaves or takes this step, on 15 sites a nm². It assumes a free way to where the path begins, which may be a ready hole in the layer, so the real chance may be orders of magnitude lower.", "collisions_per_site_and_s_at_10_Pa": [12000.0, 11000.0, 10000.0], "log10_chance_per_collision_if_the_way_in_is_free": {"rev-vdW-DF2": [0.0, 0.0, 0.0], "r²SCAN+rVV10": [0.0, 0.0, 0.0], "optB88-vdW": [0.0, 0.0, 0.0], "RPBE": [0.0, 0.0, 0.0], "range": [0.0, 0.0, 0.0], "range_without_RPBE": [0.0, 0.0, 0.0]}}}, "in_rev-vdW-DF2": {"apart": {"N2O*": "N to 3 Mo; N to 1 Mo; O to 1 Mo", "N2*": "N to 3 Mo (×2)", "O*": "O to 3 Mo"}, "along_the_path": {"before": {"eV_against_the_top_on_the_structures_mesh": -0.05, "parting_N2–O3_Å": 1.46, "bonded": "N to 3 Mo; N to 1 Mo; O to 1 Mo"}, "top": {"eV_against_the_top_on_the_structures_mesh": 0.0, "parting_N2–O3_Å": 1.68, "bonded": "N to 3 Mo; N to 1 Mo; O to 1 Mo"}, "after": {"eV_against_the_top_on_the_structures_mesh": -1.23, "parting_N2–O3_Å": 3.23, "bonded": "N to 3 Mo; N to 2 Mo; O to 1 Mo"}}, "at_the_top": {"bonds_to_the_slab_Å": {"N1–Mo(s)": [2.04, 2.12, 2.19], "N2–Mo(s)": [2.22], "O3–Mo(s)": [1.92]}, "own_bonds_Å": {"N1–N2": 1.3, "N2–O3": 1.68}, "bader_charge_e": -1.72, "bader_charges_e": {"N1": -0.78, "N2": -0.18, "O3": -0.76}, "work_function_eV": {"the_layer_alone": 3.34, "with_it": 3.64}, "wavenumbers_cm-1": "384i 170 221 297 404 458 513 615 1113", "to_the_nearest_spectators_Å": ["O3–H(l) 2.36", "N2–H(l) 2.36", "O3–H(l) 2.77"], "structure_Å": "N1 0.00 0.00 1.22; N2 0.09 -1.08 1.93; O3 1.72 -1.47 1.87; Mo(s) -0.53 -1.66 -0.12; Mo(s) -1.53 0.90 0.07; Mo(s) 1.26 0.84 -0.15; Mo(s) 2.25 -1.78 0.05; H(l) 3.38 0.05 2.58; H(l) -1.66 -2.42 2.78; H(l) 3.84 -2.56 3.28"}}, "notes": ["On the clean face's lowest proposed path DFT found no saddle, as it only falls towards the products, so there is no top to compare.", "Some of the clean face's values are from a cell of another width."], "doubts": ["Some of these results are doubtful; see the notes after them."], "notes_on_the_results": {"doubts": ["In rev-vdW-DF2 3 of 5 starts of N2O* didn't stay as they were. The lowest of those became N2* + O*, 1.79 eV below the given state, which may be short-lived.", "On PET-MAD 8 of 56 starts of N2O* broke up, so it may split where it reaches the slab, as most of those starts put it in a ready hole in the layer. Its state is only the lowest that stayed whole."]}, "run_times": ["a search for a fragment's layers with the learned potential PET-MAD (244 atoms): 8,285 s on 16 vCPUs (AMD EPYC).", "anneals by molecular dynamics, and relaxations with a learned potential, and not DFT (164 atoms): 132 s on one shared H100.", "relaxations with a learned potential, and not DFT (164 atoms): 2 s on one shared H100.", "rev-vdW-DF2 relaxation of a slab in our DFT code, 5 runs (164 atoms): 325 to 925 s each on 16 vCPUs (AMD EPYC).", "a run of our DFT code that needed more memory, 2 runs (164 to 167 atoms): 347 to 1,314 s each on 16 vCPUs (AMD EPYC, Intel Xeon).", "rev-vdW-DF2 single point on a slab in our DFT code, with a search for lower electronic states, 2 runs (164 to 167 atoms): 263 to 299 s each on 32 vCPUs (AMD EPYC).", "a search for a fragment's poses with the learned potential PET-MAD (103 atoms): 1,418 s on 16 vCPUs (Intel Xeon).", "a search for a step's saddles with the learned potential PET-MAD, 2 runs (103 to 167 atoms): 2,457 to 2,939 s each on 16 vCPUs (AMD EPYC).", "a search for a fragment's poses among spectators with the learned potential PET-MAD (167 atoms): 2,261 s on 16 vCPUs (AMD EPYC).", "rev-vdW-DF2 search for a saddle and its ends in our DFT code, with the learned potential PET-MAD choosing the steps (167 atoms): 3,618 s on 16 vCPUs (AMD EPYC).", "rev-vdW-DF2 single point on a slab in our DFT code, with a search for lower electronic states, 2 runs (164 atoms): 218 to 1,869 s each on 16 vCPUs (Intel Xeon).", "r²SCAN+rVV10 single point on a slab in our DFT code, with a search for lower electronic states, 2 runs (164 to 167 atoms): 326 to 633 s each on 16 vCPUs (AMD EPYC, Intel Xeon).", "optB88-vdW single point on a slab in our DFT code, with a search for lower electronic states, 2 runs (164 to 167 atoms): 138 to 188 s each on 16 vCPUs (AMD EPYC).", "RPBE single point on a slab in our DFT code, with a search for lower electronic states, 2 runs (164 to 167 atoms): 98 to 348 s each on 16 vCPUs (AMD EPYC, Intel Xeon).", "rev-vdW-DF2 force constants of an adsorbate by finite differences in our DFT code (167 atoms): 1,007 s on 16 vCPUs (AMD EPYC)."]}